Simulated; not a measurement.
{"formula": "K3HCl2", "space_group": "P-3m1", "property": "refractive index and optical absorption", "method": {"name": "r²SCAN+rVV10 by independent particles, moved to HSE06's gap, without excitons, local fields, phonons or spin–orbit coupling", "program": "dft", "known_error": "In our tests on 54 crystals with direct gaps over 1.2 eV, it missed the refractive index measured below the gap by 3% on average, while Abbe numbers were about a quarter too high, and absorption near the edge was often only half the measured."}, "notes": ["The onsets rest on HSE06's gap, which is too narrow in such halides, and leave out excitons, which lower a real edge and so take back part of that error. In our tests on five, that gap lay from 1.5 eV under the measured edge of absorption to 0.3 above it.", "The remaining notes are on the crystal's structure and ground state.", "The gap in r²SCAN+rVV10 is typically 20 to 30% too narrow, by our tests."], "structure": {"cell": {"a": 4.279, "c": 10.539}, "sites": [["K", "1a", 0, 0, 0], ["K", "2d", "1/3", "2/3", 0.353], ["H", "1b", 0, 0, 0.5], ["Cl", "2d", "1/3", "2/3", 0.8236]], "relaxed_in": "r²SCAN+rVV10", "starting_structure": "a calculated one from the Open Quantum Materials Database"}, "values": {"refractive_index_at_long_wavelengths": 1.56, "electronic_permittivity": 2.42, "refractive_index_at_589_nm": 1.58, "birefringence_at_long_wavelengths": 0.0, "birefringence_at_589_nm": 0.001, "abbe_number": 34, "onset_of_direct_absorption_at_1_per_μm_eV": 5.42, "onset_above_band_gap_eV": 0.61, "onset_of_direct_absorption_at_10_per_μm_eV": 5.47, "direct_absorption_at_589_nm_per_μm": 0, "efficiency_of_an_ideal_solar_cell_0.5_μm_thick_by_direct_absorption_percent": 0.0}, "ground_state": {"method": "r²SCAN+rVV10", "program": "dft", "energy_above_hull_meV_per_atom": 12, "magnetic_order": "none"}, "notes_on_the_results": {"notes": ["Every transition is moved up by 0.71 eV, which makes the least direct gap 5.42 eV, as in HSE06. The band gap in HSE06 is 4.81 eV, and without phonons nothing is absorbed between the two.", "The transition across r²SCAN+rVV10's least direct gap, at L, is allowed: its Kane energy 2|p|²/m is 1.73 eV, as a mean over polarisations (2.5 across c and 0.18 along c).", "The polarisations' onsets lie close together: their spread, from where one reaches 1 per μm to where all do, is 0.01 eV.", "Up to 12 eV, the mean ε₂, smoothed by 0.1 eV, has peaks of 2.1 at 5.8 eV, 3.5 at 9.0 eV and 2.5 at 9.6 eV."]}, "run_times": {"this_property": ["HSE06 single point with band energies (6 atoms, 36 k-points, bands at 3 k-points): 11 s on 16 vCPUs (Intel Xeon).", "r²SCAN+rVV10 single point with independent-particle optics (6 atoms, 144 k-points, 52 bands, k·p interpolation between the k-points): 20 s on 4 vCPUs (Intel Xeon).", "r²SCAN+rVV10 single point with independent-particle optics (6 atoms, 144 k-points, 1 k-point for the optics, 18 empty bands): 16 s on 4 vCPUs (Intel Xeon).", "Together these used 5.3 vCPU-minutes."]}}